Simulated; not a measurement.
{"material": "amorphous SiO₂/largely crystalline HfO₂ with an oxide layer of 50% Ga and 50% In", "family": "dipole layers between amorphous silica and largely crystalline hafnia", "design": {"dopant": "Ga", "codopant": "In", "share": 50}, "added_cations_1e14_per_cm2": {"Ga": 3.63, "In": 3.63}, "method": "Learned potentials made this structure. NEP89 quenched the two films, and PET-MAD relaxed them, and then, with every mass set to 25 u, melted the middle of the stack at 5000 K, held it at 3200 K for 4.5 ps, cooled it to 1400 K in 9 ps and then to 100 K, and relaxed it. r²SCAN at 500 eV (PAW, Γ point, dipole correction) then relaxed it for up to 12 steps, towards 0.12 eV/Å. Atoms tagged 0 stayed where the potentials put them, and those tagged 2 moved as one body. The undoped stacks' and crystalline oxides' values were calculated beforehand in the DFT code, with the same PAW files. A threshold shift is the vacuum step of a blank, which is the same stack with a layer of HfO₂, less this stack's.", "check_against_measurements": "This method missed its check: for six elements, differences between mean shifts were 0.32 V off, where 0.25 was allowed and predicting no change gives 0.44. That supports a large change's direction, and not its size. The other quantities are unchecked. No measured shift was compared for Ga. No measured shift was compared for In.", "limits": "There is no silicon channel, gate metal or fixed charge, and the layer was put at the interface by hand. The potentials have no explicit long-range electrostatics. PET-MAD's energies favour large dipoles more than r²SCAN's do, so it probably exaggerates differences between layers. The slab's free faces can set its gap. The melt's height is fixed by an assumed volume for each oxide, which the added thickness mostly repeats.", "note": "This is one small glass. Its step scatters from glass to glass by 0.6 to 1.2 V, depending on the layer, so only the mean of many is a prediction. A state's shares are as the DFT code divides it among the atoms, and another division would give other shares.", "zero_of_the_shifts": "The blank only adds HfO₂ to HfO₂, which should shift nothing, yet its vacuum step lies 0.26 ± 0.05 V from that of the stack with no layer, for an unknown cause. So the zero of these shifts is unsure by about that much, and those from the blank were mostly more negative than the measured ones. This layer's mean shift is negative from the blank and positive from the stack with no layer, so the calculation doesn't show which way it moves a threshold.", "threshold_shift_of_all_cells_V": {"mean": -0.091, "standard_error": 0.069, "cells": 128, "mean_from_the_stack_with_no_layer": 0.173}, "r2SCAN": {"vacuum_step_hafnia_less_silica_eV": -0.349, "slab_gap_eV": 3.175, "highest_filled_state_shares": {"O": 0.95, "Si": 0.0, "Hf": 0.05, "Ga": 0.0, "In": 0.0}, "lowest_empty_state_shares": {"O": 0.56, "Si": 0.05, "Hf": 0.03, "Ga": 0.09, "In": 0.26}, "threshold_shift_V": -0.419, "largest_force_left_eV_per_angstrom": 0.083, "dopants": {"Ga": {"effective_coordination_number": 4.03, "oxygen_bond_angstrom": 1.857, "share_of_its_oxygens_on_Si": 0.44, "share_of_its_oxygens_on_Hf": 0.56}, "In": {"effective_coordination_number": 5.07, "oxygen_bond_angstrom": 2.15, "share_of_its_oxygens_on_Si": 0.43, "share_of_its_oxygens_on_Hf": 0.57}}, "Si_O_Si_bridges": 42, "oxygens_on_one_Si": 12, "O_O_bonds": 0}, "structure_from_the_learned_potentials": {"cell_angstrom": [10.5, 10.5, 29.0], "elements": "O Si Si O O Si Si O O Si O O O O O O Si Si O O O O O Si O O O O O Si O O Si Si Si O O O O O Si O Si O O Si O Si O O O O O O Si Si Si O Si O Si O O O O O Si Si Si O O O O O Hf O O O O O Hf O Hf O Hf O O O O Hf O O O O O Hf O Hf Hf O Hf O O Hf Hf O O O O Hf O O Hf O O Hf Hf O Hf Hf O Hf Hf O O O Hf O O O O Hf O Hf O O Hf Hf O O O O O O O O O O Ga O Ga O In O O Ga O O O O In Ga In In", "tags": "10001001011011011111001100001111101001110010110010011001110010110010011122221221212122121122222112222121121211221221121211111121211221122211111111111111111111111111", "positions_angstrom": [[3.19, 4.21, 9.867], [0.858, 0.258, 6.676], [0.683, 7.931, 6.328], [0.767, 7.976, 7.958], [10.213, 9.246, 12.929], [5.648, 7.048, 6.583], [1.409, 3.101, 6.741], [5.737, 8.309, 13.877], [6.904, 7.275, 5.531], [4.613, 5.296, 15.181], [8.152, 7.27, 14.202], [8.52, 2.298, 8.204], [5.002, 3.84, 14.62], [8.334, 10.367, 11.464], [2.857, 6.079, 8.048], [5.887, 9.871, 11.908], [6.755, 7.507, 14.945], [10.357, 3.311, 14.895], [10.442, 8.8, 15.578], [2.236, 8.876, 10.009], [10.346, 3.455, 6.483], [1.143, 9.414, 5.794], [3.401, 6.145, 14.442], [9.503, 9.264, 11.466], [4.306, 6.373, 5.927], [8.108, 4.556, 6.982], [7.948, 8.412, 7.615], [8.141, 2.042, 5.73], [9.044, 7.74, 11.299], [7.724, 2.63, 9.613], [8.809, 5.258, 11.704], [2.19, 6.41, 10.848], [5.625, 8.291, 12.244], [8.178, 8.204, 5.994], [6.876, 10.483, 10.791], [1.36, 10.481, 8.199], [1.685, 6.778, 5.8], [0.614, 3.86, 10.722], [6.559, 9.4, 9.621], [0.854, 6.702, 14.194], [8.206, 0.493, 6.284], [6.148, 6.028, 7.731], [9.726, 3.891, 11.634], [6.993, 0.261, 7.379], [5.995, 6.127, 15.258], [3.143, 7.782, 10.743], [1.627, 2.932, 8.328], [8.802, 3.104, 6.807], [10.266, 9.579, 10.084], [5.395, 8.51, 7.312], [6.852, 3.969, 9.233], [8.75, 2.836, 10.868], [4.277, 6.945, 9.862], [9.749, 0.4, 6.798], [2.838, 5.842, 6.454], [1.936, 3.152, 9.94], [8.05, 6.524, 10.993], [6.594, 7.121, 11.594], [6.639, 9.308, 8.047], [1.596, 1.596, 6.108], [2.656, 1.994, 12.487], [2.412, 4.269, 6.168], [3.996, 8.194, 12.044], [6.722, 1.456, 10.147], [9.667, 7.594, 5.805], [8.064, 9.692, 5.289], [3.165, 5.769, 9.589], [0.899, 9.18, 9.049], [7.376, 5.182, 8.299], [8.084, 6.17, 9.401], [1.306, 1.318, 12.99], [2.498, 1.888, 10.793], [4.558, 6.604, 21.899], [4.228, 8.354, 23.71], [3.08, 10.104, 23.284], [7.037, 4.854, 23.664], [1.503, 3.685, 15.082], [9.481, 8.357, 23.707], [7.08, 10.107, 21.705], [8.538, 2.983, 17.935], [0.416, 1.354, 22.178], [2.312, 9.414, 14.682], [5.672, 4.853, 22.186], [8.559, 10.446, 17.403], [3.082, 3.104, 23.282], [1.785, 4.859, 23.66], [3.67, 6.936, 18.847], [7.086, 6.598, 21.703], [6.087, 6.503, 18.142], [7.253, 10.139, 19.614], [4.556, 3.104, 21.891], [4.554, 10.107, 21.9], [9.807, 6.608, 21.894], [1.783, 1.354, 23.65], [9.48, 4.859, 23.711], [1.862, 10.161, 19.569], [1.459, 7.796, 17.556], [8.336, 6.604, 23.287], [5.671, 1.356, 22.189], [9.478, 1.35, 23.706], [8.334, 3.105, 23.292], [5.971, 10.304, 17.92], [1.83, 3.108, 21.698], [1.884, 3.136, 19.616], [4.628, 4.928, 18.611], [7.086, 3.105, 21.706], [3.048, 1.43, 19.783], [9.806, 3.108, 21.902], [0.553, 1.396, 20.049], [9.799, 1.41, 18.302], [9.8, 10.104, 21.889], [7.039, 8.354, 23.656], [9.759, 4.685, 17.913], [1.83, 10.101, 21.697], [1.835, 6.604, 21.698], [7.232, 3.103, 19.549], [7.55, 6.686, 19.498], [4.225, 1.359, 23.71], [4.917, 8.289, 18.091], [3.082, 6.603, 23.285], [0.526, 4.846, 19.976], [4.476, 1.369, 18.358], [1.771, 6.502, 19.36], [1.268, 5.374, 17.585], [8.38, 4.84, 19.562], [3.893, 5.11, 16.632], [0.421, 4.858, 22.183], [4.024, 1.19, 16.271], [1.787, 8.356, 23.654], [3.072, 4.804, 19.865], [0.959, 8.322, 20.042], [8.334, 10.104, 23.286], [7.036, 1.358, 23.665], [2.106, 7.694, 15.702], [5.969, 8.441, 19.978], [4.227, 4.85, 23.705], [0.42, 8.358, 22.179], [5.668, 8.355, 22.186], [8.505, 8.564, 19.438], [5.846, 1.309, 20.037], [5.939, 4.802, 20.125], [8.414, 1.295, 19.796], [9.104, 6.617, 17.934], [0.64, 2.936, 17.931], [10.092, 1.756, 15.29], [3.594, 9.789, 18.647], [3.931, 1.302, 13.363], [10.167, 3.693, 13.226], [4.844, 2.086, 14.841], [3.23, 3.13, 17.992], [9.859, 7.78, 14.14], [5.716, 3.106, 18.19], [1.889, 5.114, 13.382], [6.169, 0.615, 14.954], [4.032, 8.272, 16.244], [2.182, 4.014, 16.76], [6.834, 8.494, 16.224], [2.867, 3.592, 12.625], [0.602, 10.343, 18.017], [9.616, 4.35, 15.867], [0.595, 0.127, 14.461], [7.066, 10.351, 16.368], [4.292, 9.942, 14.901], [9.919, 8.564, 17.708]]}, "structure_after_r2SCAN": {"cell_angstrom": [10.5, 10.5, 29.0], "elements": "O Si Si O O Si Si O O Si O O O O O O Si Si O O O O O Si O O O O O Si O O Si Si Si O O O O O Si O Si O O Si O Si O O O O O O Si Si Si O Si O Si O O O O O Si Si Si O O O O O Hf O O O O O Hf O Hf O Hf O O O O Hf O O O O O Hf O Hf Hf O Hf O O Hf Hf O O O O Hf O O Hf O O Hf Hf O Hf Hf O Hf Hf O O O Hf O O O O Hf O Hf O O Hf Hf O O O O O O O O O O Ga O Ga O In O O Ga O O O O In Ga In In", "tags": "10001001011011011111001100001111101001110010110010011001110010110010011122221221212122121122222112222121121211221221121211111121211221122211111111111111111111111111", "positions_angstrom": [[3.252, 4.176, 9.797], [0.858, 0.258, 6.676], [0.683, 7.931, 6.328], [0.767, 7.976, 7.958], [10.297, 9.319, 12.795], [5.648, 7.048, 6.583], [1.409, 3.101, 6.741], [5.846, 8.36, 13.731], [6.904, 7.275, 5.531], [4.788, 5.37, 14.781], [8.277, 7.367, 13.973], [8.52, 2.298, 8.204], [5.194, 3.898, 14.278], [8.308, 10.384, 11.451], [2.857, 6.079, 8.048], [5.825, 9.917, 11.822], [6.897, 7.568, 14.753], [10.442, 3.444, 14.699], [10.509, 8.842, 15.389], [2.183, 8.828, 10.036], [10.346, 3.455, 6.483], [1.143, 9.414, 5.794], [3.688, 6.2, 13.907], [9.509, 9.315, 11.394], [4.306, 6.373, 5.927], [8.108, 4.556, 6.982], [7.948, 8.412, 7.615], [8.141, 2.042, 5.73], [9.089, 7.778, 11.189], [7.716, 2.635, 9.595], [8.847, 5.289, 11.61], [2.248, 6.354, 10.864], [5.654, 8.316, 12.131], [8.178, 8.204, 5.994], [6.864, 10.518, 10.765], [1.36, 10.481, 8.199], [1.685, 6.778, 5.8], [0.633, 3.91, 10.631], [6.591, 9.408, 9.61], [1.012, 6.77, 13.956], [8.206, 0.493, 6.284], [6.148, 6.028, 7.731], [9.736, 3.909, 11.533], [6.993, 0.261, 7.379], [6.19, 6.152, 14.998], [3.153, 7.766, 10.726], [1.627, 2.932, 8.328], [8.802, 3.104, 6.807], [10.22, 9.654, 9.991], [5.395, 8.51, 7.312], [6.852, 3.969, 9.233], [8.767, 2.838, 10.803], [4.281, 6.95, 9.824], [9.749, 0.4, 6.798], [2.838, 5.842, 6.454], [1.955, 3.153, 9.913], [8.094, 6.561, 10.922], [6.62, 7.152, 11.469], [6.639, 9.308, 8.047], [1.596, 1.596, 6.108], [2.679, 1.992, 12.355], [2.412, 4.269, 6.168], [4.02, 8.236, 11.976], [6.699, 1.481, 10.118], [9.667, 7.594, 5.805], [8.064, 9.692, 5.289], [3.208, 5.736, 9.568], [0.899, 9.18, 9.049], [7.376, 5.182, 8.299], [8.129, 6.181, 9.335], [1.357, 1.376, 12.983], [2.451, 1.821, 10.684], [4.616, 6.848, 21.46], [4.286, 8.597, 23.271], [3.137, 10.347, 22.845], [7.094, 5.098, 23.224], [1.582, 3.82, 14.752], [9.539, 8.6, 23.268], [7.137, 10.351, 21.265], [8.638, 3.28, 17.522], [0.473, 1.598, 21.738], [2.35, 9.432, 14.472], [5.73, 5.097, 21.746], [8.66, 10.648, 17.006], [3.14, 3.347, 22.842], [1.842, 5.103, 23.221], [3.783, 7.141, 18.465], [7.143, 6.842, 21.263], [6.177, 6.693, 17.75], [7.356, 10.399, 19.204], [4.613, 3.348, 21.452], [4.612, 10.35, 21.46], [9.864, 6.851, 21.455], [1.841, 1.598, 23.211], [9.538, 5.103, 23.271], [1.942, 10.393, 19.107], [1.62, 8.162, 17.35], [8.393, 6.848, 22.848], [5.728, 1.6, 21.75], [9.536, 1.593, 23.266], [8.391, 3.349, 22.853], [6.067, 10.522, 17.522], [1.888, 3.352, 21.258], [1.985, 3.336, 19.203], [4.712, 5.15, 18.19], [7.143, 3.348, 21.267], [3.131, 1.64, 19.372], [9.864, 3.352, 21.463], [0.626, 1.636, 19.573], [9.898, 1.692, 17.758], [9.857, 10.348, 21.45], [7.097, 8.597, 23.217], [9.854, 4.974, 17.572], [1.888, 10.345, 21.258], [1.892, 6.847, 21.258], [7.319, 3.335, 19.114], [7.618, 6.911, 19.114], [4.282, 1.602, 23.27], [5.041, 8.499, 17.722], [3.14, 6.847, 22.846], [0.61, 5.116, 19.481], [4.57, 1.579, 17.958], [1.883, 6.764, 18.986], [1.418, 5.773, 17.032], [8.458, 5.078, 19.192], [3.967, 5.315, 16.196], [0.478, 5.102, 21.744], [4.112, 1.309, 15.91], [1.844, 8.6, 23.215], [3.141, 5.022, 19.435], [0.956, 8.59, 19.642], [8.391, 10.347, 22.847], [7.094, 1.602, 23.226], [2.207, 7.707, 15.546], [6.058, 8.662, 19.563], [4.284, 5.093, 23.265], [0.477, 8.601, 21.74], [5.726, 8.599, 21.746], [8.58, 8.804, 19.09], [5.935, 1.547, 19.609], [6.008, 5.021, 19.696], [8.51, 1.539, 19.298], [9.193, 6.874, 17.585], [0.763, 3.273, 17.515], [10.209, 1.922, 15.294], [3.704, 10.008, 18.263], [4.013, 1.313, 13.1], [10.123, 3.617, 13.072], [5.002, 2.161, 14.506], [3.331, 3.335, 17.58], [10.001, 7.813, 13.948], [5.815, 3.322, 17.748], [2.059, 5.228, 13.064], [6.276, 0.701, 14.575], [4.134, 8.345, 15.903], [2.252, 4.247, 16.395], [6.949, 8.598, 16.005], [2.913, 3.587, 12.384], [0.756, 10.656, 17.49], [9.723, 4.595, 15.54], [0.669, 0.19, 14.46], [7.164, 10.467, 15.99], [4.309, 10.045, 14.582], [10.031, 8.815, 17.478]]}, "run_times": ["melt and quench of 2 cells with the learned potential PET-MAD, 64 runs (164 atoms): 2,065 to 4,685 s each on 4 vCPUs (AMD EPYC, Intel Xeon).", "r²SCAN relaxation, 128 runs (164 atoms): 97 to 764 s each on 16 vCPUs (AMD EPYC, Intel Xeon).", "HSE06 single point, 4 runs (164 atoms): 404 to 773 s each on 16 vCPUs (AMD EPYC, Intel Xeon)."]}